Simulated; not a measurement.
{"title": "On bare α-Al₂O₃(0001), NbCl₅ hands one Cl to one Al atom, while the rest of it bonds to an O atom", "sort": "barrier of a ligand's transfer to an oxide", "process": "A model of a step in thermal atomic layer etching. Materials and reagents are varied systematically, so this pair needn't be a known or workable etch.", "equation": "O* + NbCl₅ → O–NbCl₄* + Cl*", "notation": "A star marks what is bound to the surface. Each gas is the one written molecule, though some would condense or form dimers, as those of Al and Ga do strongly.", "surface": "bare α-Al₂O₃(0001). The reacting atom is one of the top Al atoms, chosen for its low coordination. It starts with 3 O as neighbours. Only paths that hand the ligand to that atom were searched.", "series": [{"series": "On oxides, NbCl₅ hands one Cl to a metal atom, while the rest of it bonds to an O atom", "what_changes": "the surface", "here": "bare α-Al₂O₃(0001)"}, {"series": "On bare α-Al₂O₃(0001), a reagent hands one Cl to one Al atom, while the rest of it bonds to an O atom", "what_changes": "the reagent", "here": "NbCl₅"}], "method": {"slab": "The slab was cut from the bulk crystal, with 4 Al–O₃–Al layers, of which the lowest is held. Its back is bare and relaxed. For this record DFT relaxed all but the 35 held atoms of the slab's 140 (Al₅₆O₈₄), in a periodic cell of 12.58 by 12.58 Å at 120° (1.37 nm²) that is 25 Å high.", "dft": "Plane-wave PAW DFT, with a cutoff of 540 eV (around which the plane waves fade out), the Γ point alone, Gaussian smearing of 0.02 eV and a dipole correction. Each gas is one molecule in a box, at the same cutoff. Structures were converged on r²SCAN+rVV10's own forces, to 0.03 eV/Å unless a doubt says otherwise, by our optimiser, in which a learned potential only chooses the next point. Each energy is then a single point with a search for lower electronic states, magnetic ones included. The values in HSE06-D3(BJ), rev-vdW-DF2, RPBE and ωB97M-V are such single points on r²SCAN+rVV10's structures, and not those methods' own minima or saddles. RPBE has no dispersion term, so can put a state that dispersion binds, as it does a large adsorbed molecule, far too high.", "search": "Paths were searched with the potential PET-MAD (PET-MAD-S 1.6, learned from r²SCAN without spin), with D3(BJ) added. From 40 choices of reacting atoms it relaxed 206 poses with the bonds half made, tried to climb from 34 of them to saddles, and drove the bonds from 20 other starts, and found 42 paths, repeats included. The choices were of these sorts: Nb goes to a bridging O of the same Al atom; Nb goes to a bridging O that isn't bonded to that Al atom. 7 of the lowest paths were then tried in DFT. The record gives one that runs downhill from the gas if there is one, and otherwise the lowest, preferring those without side reactions. Each saddle has a negative curvature in DFT, and was followed down on both sides. A lower path, or another reaction altogether, may exist. Any barrier between the gas and the path's start wasn't searched for in DFT.", "zero_point_terms": "They are harmonic, from the vibrations of 14 atoms at and around the reacting bonds, with all the others held.", "warnings": "The optimiser's points go through the program's interface for dynamics, which can warn of a trajectory's energy whenever the search jumps to an unrelated structure. A real change of electronic state at a given structure shows against its single point, and is then listed as a doubt."}, "known_errors": ["This sort of step hasn't been checked against measurements on surfaces.", "A search with twice the effort and another seed led DFT to a highest saddle or a product over 0.1 eV lower in 8 of 28 repeated cases (by up to 1.19 eV), and to another sort of outcome in 3. On bare oxides alone, it found a lower one in 4 of 7. A finer k-mesh changed 14 cases' energies by 0.003 eV on average (0.4% of their mean size), and by at most 0.01.", "Molecules and crystals passed our check of the changes between like cases, against measured or tabulated enthalpies, which include the vibrations that these energies lack. r²SCAN+rVV10's mean errors, with their shares of the enthalpies' mean size, were 0.17 eV (5%) for 19 sublimations of halides, 0.10 eV (9%) for 13 gaseous dimers and adducts, 0.31 eV (33%) for 9 gas reactions that each exchange two to four F for Cl (half of it from InF₃ alone) and 0.33 eV (35%) for 4 reactions that form gaseous acetylacetonates. In the first two groups its values mostly lie above the enthalpies. On r²SCAN+rVV10's structures the four shares were 4, 8, 50 and 52% in HSE06-D3(BJ); 11, 10, 39 and 46% in rev-vdW-DF2; 43, 42, 41 and 53% in RPBE; 4, 5, 35 and 24% in ωB97M-V.", "Energies are electronic ones, extrapolated to no smearing, with no zero-point, thermal or entropy terms and no spin–orbit coupling. They hold for this slab and coverage, and the slab's size wasn't varied for this case.", "Products in which the halogen has also taken the site of one of the surface's O weren't sought, so the series leave out the few that turned up. "], "reacting_bonds": {"site_and_mechanism": "Nb goes to a bridging O that isn't bonded to that Al atom", "bonds_to_form": ["Cl144–Al139", "Nb141–O125"], "bonds_to_break": ["Nb141–Cl144"]}, "outcome": "One saddle was found on the path.", "values": [{"quantity": "barrier", "definition": "The energy of the saddle less that of the path's start.", "eV": {"r²SCAN+rVV10": 0.09, "HSE06-D3(BJ)": 0.12, "rev-vdW-DF2": 0.07, "RPBE": -0.05, "ωB97M-V": 0.1}, "agreement": "The slab's 4 methods with dispersion span 0.05 eV. RPBE, without dispersion, has the opposite sign to r²SCAN+rVV10.", "zero_point_term_to_add_eV": {"r²SCAN+rVV10": -0.01}}, {"quantity": "saddle's energy from the gas", "definition": "The energy of the saddle less that of the reactants apart. It's negative where the saddle lies below the gas's level.", "eV": {"r²SCAN+rVV10": -2.92, "HSE06-D3(BJ)": -3.17, "rev-vdW-DF2": -2.65, "RPBE": -0.95, "ωB97M-V": -3.03}, "agreement": "The slab's 4 methods with dispersion agree on the sign, and span 0.52 eV, or 18% of r²SCAN+rVV10's value. RPBE, without dispersion, has the same sign as r²SCAN+rVV10.", "zero_point_term_to_add_eV": {"r²SCAN+rVV10": 0.01}}, {"quantity": "reverse barrier", "definition": "The energy of the saddle less that of the path's end.", "eV": {"r²SCAN+rVV10": 0.59, "HSE06-D3(BJ)": 0.63, "rev-vdW-DF2": 0.58, "RPBE": 0.67, "ωB97M-V": 0.67}, "agreement": "The slab's 4 methods with dispersion span 0.09 eV, or 15% of r²SCAN+rVV10's value.", "zero_point_term_to_add_eV": {"r²SCAN+rVV10": 0.0}}, {"quantity": "largest rise", "definition": "Each method's own largest rise from one state to a later one, between the reactants and the products, among the states that it calculated. In r²SCAN+rVV10 it's from the path's start to the saddle.", "eV": {"r²SCAN+rVV10": 0.09, "HSE06-D3(BJ)": 0.12, "rev-vdW-DF2": 0.07, "RPBE": 0.0, "ωB97M-V": 0.1}, "agreement": "The slab's 4 methods with dispersion span 0.05 eV.", "zero_point_term_to_add_eV": {"r²SCAN+rVV10": -0.01}}, {"quantity": "adsorption energy", "definition": "The energy of the path's start less that of the reactants apart. It's negative where the gas binds. That state is a chemically bound adduct, with Nb141–O118 formed. Only places near the reacting sites were searched.", "eV": {"r²SCAN+rVV10": -3.01, "HSE06-D3(BJ)": -3.29, "rev-vdW-DF2": -2.72, "RPBE": -0.9, "ωB97M-V": -3.13}, "agreement": "The slab's 4 methods with dispersion agree on the sign, and span 0.57 eV, or 19% of r²SCAN+rVV10's value. RPBE, without dispersion, has the same sign as r²SCAN+rVV10.", "zero_point_term_to_add_eV": {"r²SCAN+rVV10": 0.02}}, {"quantity": "reaction energy", "definition": "The energy of the path's end less that of the reactants apart. It's negative where the step releases energy. The product is the minimum in which this path ends, and may not be the lowest.", "eV": {"r²SCAN+rVV10": -3.52, "HSE06-D3(BJ)": -3.8, "rev-vdW-DF2": -3.23, "RPBE": -1.62, "ωB97M-V": -3.69}, "agreement": "The slab's 4 methods with dispersion agree on the sign, and span 0.57 eV, or 16% of r²SCAN+rVV10's value. RPBE, without dispersion, has the same sign as r²SCAN+rVV10.", "zero_point_term_to_add_eV": {"r²SCAN+rVV10": 0.01}}, {"quantity": "reaction energy to the lowest product found", "definition": "The same equation's energy, to the lowest product of a separate search over sites and conformers, which a learned potential proposed and DFT relaxed. No path to that product was calculated. This case's series take this value. Its route or site: Nb goes to a bridging O of the same Al atom. In it O130 is bonded to Nb141, Al111 and Al102; Al139 is bonded to O126, O118, O133 and Cl145; Nb141 is bonded to O130, O116, O123, Cl146, Cl143, Cl142 and Cl144; Cl145 is bonded to Al139.", "eV": {"r²SCAN+rVV10": -4.01, "HSE06-D3(BJ)": -4.33, "rev-vdW-DF2": -3.66, "RPBE": -2.05, "ωB97M-V": -4.18}, "agreement": "The slab's 4 methods with dispersion agree on the sign, and span 0.67 eV, or 17% of r²SCAN+rVV10's value. RPBE, without dispersion, has the same sign as r²SCAN+rVV10."}], "rate_constants": {"about": "log₁₀ of rates in s⁻¹ over one saddle at one site, by harmonic transition-state theory. Each takes its method's energies, and r²SCAN+rVV10's quantum vibrations of the atoms that the zero-point terms cover, with those under 50 cm⁻¹ raised to that. The spread is that of the methods with dispersion. It isn't the whole error, since tunnelling, other paths, anharmonic motion and the other atoms' entropy are left out. None is given where a barrier is too low for the theory, or from a molecule that the method binds by under 3kT. They haven't been checked against measurements, and aren't rates of growth or etching.", "tables": [{"of": "From the path's start over the saddle. The molecule can desorb instead, so this doesn't rank gases by how readily they react.", "rates": [{"celsius": 150, "log10_per_second": {"r²SCAN+rVV10": 11.8, "HSE06-D3(BJ)": 11.4, "rev-vdW-DF2": 12.0, "RPBE": null, "ωB97M-V": 11.6}, "spread_in_decades": 0.6}, {"celsius": 250, "log10_per_second": {"r²SCAN+rVV10": 12.0, "HSE06-D3(BJ)": 11.7, "rev-vdW-DF2": 12.1, "RPBE": null, "ωB97M-V": 11.9}, "spread_in_decades": 0.4}, {"celsius": 350, "log10_per_second": {"r²SCAN+rVV10": 12.1, "HSE06-D3(BJ)": 11.8, "rev-vdW-DF2": null, "RPBE": null, "ωB97M-V": 12.0}}]}, {"of": "Backwards from the path's end over the saddle.", "rates": [{"celsius": 150, "log10_per_second": {"r²SCAN+rVV10": 5.2, "HSE06-D3(BJ)": 4.7, "rev-vdW-DF2": 5.3, "RPBE": 4.2, "ωB97M-V": 4.3}, "spread_in_decades": 1.0}, {"celsius": 250, "log10_per_second": {"r²SCAN+rVV10": 6.5, "HSE06-D3(BJ)": 6.2, "rev-vdW-DF2": 6.7, "RPBE": 5.8, "ωB97M-V": 5.8}, "spread_in_decades": 0.9}, {"celsius": 350, "log10_per_second": {"r²SCAN+rVV10": 7.5, "HSE06-D3(BJ)": 7.1, "rev-vdW-DF2": 7.6, "RPBE": 6.8, "ωB97M-V": 6.9}, "spread_in_decades": 0.7}]}]}, "notes": ["The bond Nb141–O125 is already made at the path's start, so the reagent is chemically bound there, and any barrier to that bond's forming is unknown."], "states": {"about": "All of these are r²SCAN+rVV10's, unless a key names another method. An atom's number is its place in the cell, and a bonded neighbour is any atom within about 1.3 times the sum of the covalent radii, which at a saddle can be a mere contact. Energies count from the surface before the step, with any arriving gas far away. An imaginary wavenumber is from DFT's curvature along a direction that the optimiser's model gave, so its size is a lower limit. A slab's gap and edges are those of the whole thin slab at its k-points, surface states and underside included, so they aren't the material's own. Where a molecule has no bound empty level, its LUMO is a state of its box. The dipole is the whole cell's, and is positive where its positive end is on top.", "in_order": [{"state": "the surface before the step", "is": "a minimum", "bonded_neighbours_Å": {"O125": "Al138 1.69, Al111 1.80, Al104 1.89", "Al139": "O126 1.69, O130 1.69, O118 1.69"}, "bader_charges_e": {"O125": -1.71, "Al139": 2.55}, "gap_eV": {"r²SCAN+rVV10": 5.37, "HSE06-D3(BJ)": 6.18}, "band_edges_from_the_vacuum_eV": {"r²SCAN+rVV10": {"highest_filled": -6.65, "lowest_empty": -1.28}, "HSE06-D3(BJ)": {"highest_filled": -7.37, "lowest_empty": -1.19}}, "dipole_e_Å": 0.01}, {"state": "the arriving gas", "is": "a molecule of NbCl₅", "lengths_Å": {"Nb141–Cl144": 2.27}, "bonded_neighbours_Å": {"Nb141": "Cl145 2.27, Cl144 2.27, Cl146 2.27, Cl143 2.32, Cl142 2.32", "Cl144": "Nb141 2.27"}, "bader_charges_e": {"Nb141": 2.41, "Cl144": -0.47}, "homo_lumo_gap_eV": {"r²SCAN+rVV10": 3.18, "HSE06-D3(BJ)": 4.05}}, {"state": "the path's start", "is": "a minimum", "energy_eV": -3.01, "lengths_Å": {"Cl144–Al139": 2.22, "Nb141–O125": 2.18, "Nb141–Cl144": 2.62}, "bonded_neighbours_Å": {"O125": "Al138 1.80, Al111 1.93, Al104 2.03, Nb141 2.18", "Al139": "O126 1.68, O130 1.72, O118 1.83, Cl144 2.22", "Nb141": "O118 2.13, O125 2.18, O132 2.37, Cl143 2.36, Cl145 2.44, Cl146 2.54, Cl142 2.59, Cl144 2.62", "Cl144": "Al139 2.22, Nb141 2.62"}, "bader_charges_e": {"O125": -1.57, "Al139": 2.56, "Nb141": 2.53, "Cl144": -0.68, "sum over the atoms from the gas": -0.5}, "gap_eV": {"r²SCAN+rVV10": 1.34, "HSE06-D3(BJ)": 2.29}, "dipole_e_Å": -0.61, "other_bonds_since_the_reactants": "O118–Nb141, O132–Nb141, Al134–Cl142 and Al138–Cl146 formed"}, {"state": "the saddle", "is": "a saddle", "energy_eV": -2.92, "lengths_Å": {"Cl144–Al139": 2.14, "Nb141–O125": 2.2, "Nb141–Cl144": 3.04}, "angles_deg": {"Nb141–Cl144–Al139": 69, "Cl144–Nb141–O125": 117}, "imaginary_wavenumber_per_cm": 88, "bonded_neighbours_Å": {"O125": "Al138 1.80, Al111 1.91, Al104 2.00, Nb141 2.20", "Al139": "O126 1.69, O130 1.73, O118 1.88, Cl144 2.14", "Nb141": "O118 1.98, O125 2.20, O132 2.39, Cl143 2.36, Cl145 2.39, Cl146 2.53, Cl142 2.61, Cl144 3.04", "Cl144": "Al139 2.14, Nb141 3.04"}, "bader_charges_e": {"O125": -1.59, "Al139": 2.56, "Nb141": 2.55, "Cl144": -0.76, "sum over the atoms from the gas": -0.57}, "gap_eV": {"r²SCAN+rVV10": 1.64, "HSE06-D3(BJ)": 2.59}, "dipole_e_Å": -0.65, "other_bonds_since_the_reactants": "O118–Nb141, O132–Nb141, Al134–Cl142 and Al138–Cl146 formed, and Al104–O118 parted"}, {"state": "the path's end", "is": "a minimum", "energy_eV": -3.52, "lengths_Å": {"Cl144–Al139": 2.14, "Nb141–O125": 2.23, "Nb141–Cl144": 4.12}, "bonded_neighbours_Å": {"O125": "Al138 1.81, Al111 1.89, Al104 1.99, Nb141 2.23", "Al139": "O126 1.71, O130 1.73, O118 1.97, Cl144 2.14", "Nb141": "O118 1.88, O132 2.18, O125 2.23, Cl145 2.32, Cl143 2.33, Cl146 2.63, Cl142 2.63", "Cl144": "Al139 2.14"}, "bader_charges_e": {"O125": -1.62, "Al139": 2.56, "Nb141": 2.57, "Cl144": -0.83, "sum over the atoms from the gas": -0.67}, "gap_eV": {"r²SCAN+rVV10": 1.99, "HSE06-D3(BJ)": 2.95}, "dipole_e_Å": -0.65, "other_bonds_since_the_reactants": "O118–Nb141, O132–Nb141, Al134–Cl142 and Al138–Cl146 formed, and Al104–O118 parted"}]}, "structures": {"about": "Positions in Å of the reacting groups and the atoms that hold them, with the vacuum along +z. The minima and saddles are r²SCAN+rVV10's. The slab is periodic in its plane, so two bonded atoms may be printed a cell apart.", "the path's start": "Al104 10.79 2.04 11.32; Al111 8.09 1.58 11.77; O118 10.49 3.44 12.80; O125 9.69 1.10 12.74; O126 8.69 5.84 12.56; O130 7.75 3.14 12.57; O132 12.09 1.56 12.75; Al134 13.51 2.61 13.08; Al138 9.92 -0.65 13.11; Al139 8.90 4.28 13.14; Nb141 10.56 2.11 14.46; Cl142 12.95 2.75 15.19; Cl143 8.32 1.67 15.11; Cl144 9.67 4.45 15.21; Cl145 10.71 2.12 16.90; Cl146 10.78 -0.33 15.13", "the saddle": "Al104 10.79 2.00 11.28; Al111 8.10 1.60 11.77; O118 10.46 3.51 13.04; O125 9.69 1.11 12.70; O126 8.69 5.84 12.54; O130 7.75 3.15 12.57; O132 12.08 1.58 12.71; Al134 13.51 2.61 13.07; Al138 9.93 -0.63 13.11; Al139 8.79 4.33 13.29; Nb141 10.55 2.14 14.45; Cl142 13.00 2.65 15.19; Cl143 8.34 1.63 15.09; Cl144 9.15 4.67 15.38; Cl145 10.68 2.33 16.84; Cl146 10.85 -0.29 15.13", "the path's end": "Al104 10.78 1.98 11.20; Al111 8.10 1.61 11.78; O118 10.37 3.63 13.12; O125 9.71 1.15 12.66; O126 8.70 5.81 12.52; O130 7.73 3.15 12.57; O132 12.06 1.65 12.67; Al134 13.56 2.59 13.10; Al138 9.93 -0.59 13.13; Al139 8.57 4.38 13.44; Nb141 10.75 2.23 14.32; Cl142 13.22 2.01 15.20; Cl143 8.62 1.91 15.22; Cl144 7.93 5.05 15.36; Cl145 10.94 3.77 16.04; Cl146 10.79 -0.26 15.17"}, "run_times": ["search for a molecule's low forms with the learned potential OrbMol-v2 (6 atoms): 24 s on 8 vCPUs (AMD EPYC).", "search for the step's paths with the learned potential PET-MAD and D3(BJ) (146 atoms): 4,455 s on 16 vCPUs (Intel Xeon).", "r²SCAN+rVV10 relaxation, with the learned potential PET-MAD choosing the steps, 7 runs (140 to 146 atoms): 45 to 229 s each on 16 vCPUs (AMD EPYC, Intel Xeon).", "r²SCAN+rVV10 single point, with a search for lower electronic states, 10 runs (140 to 146 atoms): 73 to 181 s each on 16 vCPUs (AMD EPYC, AMD EPYC 9755, Intel Xeon, Intel Xeon Platinum 8488C).", "r²SCAN+rVV10 relaxation of a molecule in the DFT code, with the learned potential PET-MAD choosing the steps (6 atoms): 31 s on 8 vCPUs (AMD EPYC).", "r²SCAN+rVV10 single point of a molecule in the DFT code, with a search for lower electronic states (6 atoms): 42 s on 8 vCPUs (AMD EPYC).", "r²SCAN+rVV10 search for saddles and their ends in the DFT code, with the learned potential PET-MAD choosing the steps (146 atoms): 906 s on 16 vCPUs (AMD EPYC).", "search for the lowest product with the learned potential PET-MAD and D3(BJ) (146 atoms): 434 s on 16 vCPUs (AMD EPYC).", "rev-vdW-DF2 single point, with a search for lower electronic states, 2 runs (140 to 146 atoms): 45 to 90 s each on 16 vCPUs (AMD EPYC, Intel Xeon).", "RPBE single point, with a search for lower electronic states, 2 runs (140 to 146 atoms): 31 to 44 s each on 16 vCPUs (AMD EPYC, Intel Xeon).", "HSE06-D3(BJ) single point, with a search for lower electronic states (146 atoms): 14 s on one H100.", "ωB97M-V single point, with a search for lower electronic states (146 atoms): 23 s on one H100.", "rev-vdW-DF2 single point of a molecule in the DFT code, with a search for lower electronic states (6 atoms): 33 s on 8 vCPUs (AMD EPYC).", "RPBE single point of a molecule in the DFT code, with a search for lower electronic states (6 atoms): 17 s on 8 vCPUs (Intel Xeon).", "HSE06-D3(BJ) single point of a molecule in the DFT code, with a search for lower electronic states (6 atoms): 39 s on 8 vCPUs (AMD EPYC).", "ωB97M-V single point of a molecule in the DFT code, with a search for lower electronic states (6 atoms): 59 s on 8 vCPUs (AMD EPYC).", "HSE06-D3(BJ) single point, with a search for lower electronic states (140 atoms): 14 s on one H200.", "ωB97M-V single point, with a search for lower electronic states (140 atoms): 20 s on one H200.", "rev-vdW-DF2 single points on 3 structures in the DFT code, with a search for lower electronic states (146 atoms): 487 s on 16 vCPUs (Intel Xeon).", "RPBE single points on 3 structures in the DFT code, with a search for lower electronic states (146 atoms): 330 s on 16 vCPUs (Intel Xeon).", "HSE06-D3(BJ) single points on 3 structures in the DFT code, with a search for lower electronic states (146 atoms): 55 s on one H100.", "ωB97M-V single points on 3 structures in the DFT code, with a search for lower electronic states (146 atoms): 70 s on one H100.", "r²SCAN+rVV10 force constants by finite differences in the DFT code, 4 runs (140 to 146 atoms): 827 to 1,452 s each on 16 vCPUs (AMD EPYC, AMD EPYC 9755, Intel Xeon).", "r²SCAN+rVV10 force constants by finite differences in the DFT code (6 atoms): 117 s on 8 vCPUs (AMD EPYC)."]}